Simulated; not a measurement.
{"formula": "PbBiO2At", "space_group": "I4mm", "property": "relaxed structure and formation energy", "method": {"name": "r²SCAN", "program": "dft", "known_error": "On oxides and halides in our tests, it missed measured formation enthalpies by 0.07 eV per atom and volumes by 1% on average."}, "notes": ["A learned potential took the relaxation's first steps, and DFT finished it. No distortion of lower symmetry was looked for, except any that an order of spins or orbitals brings, so the crystal may be unstable against one.", "The values with spin–orbit coupling rest on a further run, with no atom moved. All the others leave it out. In our tests on four compounds of Pb, formation energies lay 0.12 eV per atom below measured enthalpies on average without the coupling, and 0.03 below with it.", "The hull is built from a list of measured and predicted phases of these elements, in the same method. Most of those were relaxed by a learned potential and then loosely by DFT, which in a few left the potential's cell as it was.", "Our list of phases has no other structure of this formula, so none was compared.", "Nearly all the compounds of At from which the hull is built are copies of like elements' compounds, so a missing competing phase is likelier than usual.", "Spin–orbit coupling, left out unless a result names it, is strong in At. In our r²SCAN tests it raised four astatides' formation energies by 0.2 eV per At atom, lowered KAtF₄'s by as much, and narrowed the astatides' gaps by up to 0.9 eV.", "Astatine has no stable isotope, so this crystal is radioactive.", "Its two gaps alone don't show whether spin–orbit coupling has inverted the bands.", "The gap in r²SCAN is typically 20 to 30% too narrow, by our tests.", "With spin–orbit coupling a gap in r²SCAN is usually too narrow, unless the bands are inverted, so it needn't be nearer the real one than the gap without."], "values": {"formation_energy_eV_per_atom": -1.133, "energy_above_hull_meV_per_atom": 0, "band_gap_eV": 1.52, "gap_is_direct": false, "least_direct_gap_eV": 2.0, "density_g_per_cm3": 9.32, "volume_Å3_per_atom": 23.45, "magnetic_order": "none", "formation_energy_with_spin_orbit_eV_per_atom": -0.955, "band_gap_with_spin_orbit_eV": 0.71, "least_direct_gap_with_spin_orbit_eV": 0.77, "dimensions_of_bonding": 3, "is_polar": true, "nearest_neighbours_Å": {"Bi–O": 2.29, "Pb–O": 2.41, "Bi–At": 3.66}, "neighbours": {"Pb": "4 O at 2.41 Å, 4 Bi at 3.72 Å and 4 At at 3.80 Å", "Bi": "4 O at 2.29 Å and 4 At at 3.66 Å", "O": "2 Bi at 2.29 Å and 2 Pb at 2.41 Å", "At": "4 Bi at 3.66 Å and 4 Pb at 3.80 Å"}, "lowest_mixture_of_other_formulas": [{"formula": "Pb3O2At2", "space_group": "Pnma", "share_of_atoms": 0.467, "formation_energy_eV_per_atom": -1.013, "structure_is_by_analogy": true}, {"formula": "Bi5O7At", "space_group": "Ibca", "share_of_atoms": 0.289, "formation_energy_eV_per_atom": -1.243, "structure_is_by_analogy": true}, {"formula": "Bi4O5At2", "space_group": "P2_1", "share_of_atoms": 0.244, "formation_energy_eV_per_atom": -1.138, "structure_is_by_analogy": true}], "energy_above_that_mixture_meV_per_atom": -23}, "structure": {"cell": {"a": 4.056, "c": 14.26}, "sites": [["Pb", "2a", 0, 0, 0], ["Bi", "2a", 0, 0, 0.3339], ["O", "4b", 0, 0.5, 0.4083], ["At", "2a", 0, 0, 0.6745]], "relaxed_in": "r²SCAN", "before_relaxation": {"source": "a guess, made by putting other elements into another crystal's structure, with its cell estimated from like compounds, by learned potentials and a fit to DFT's volumes", "space_group": "I4mm", "cell": {"a": 4.103, "c": 14.19}, "sites": [["Pb", "2a", 0, 0, 0], ["Bi", "2a", 0, 0, 0.3361], ["O", "4b", 0, 0.5, 0.4099], ["At", "2a", 0, 0, 0.6771]]}}, "notes_on_the_results": {"notes": ["Through its 4 O, Pb shares edges with 4 Bi, and corners with 4 Pb (Pb–O–Pb 114°). Through its 4 O, Bi shares edges with 4 Pb, and corners with 4 Bi (Bi–O–Bi 125°). That count leaves out At.", "The formation energy is relative to fcc Pb, rhombohedral Bi, O₂ molecules and solid At₂ (a calculated form, as the solid has never been made).", "The relaxed crystal is itself among the listed phases, one built by analogy with a form of PbBiO₂I.", "No moments survive from a start with parallel spins.", "The band gap is indirect, from the zone-boundary point k = (0.5, 0, 0.5) to Γ. The least direct gap lies at the zone-boundary point k = (0, 0, 1). Here k is in the reciprocal axes of the conventional cell."]}, "run_times": {"relaxation_and_ground_state": ["The learned potential PET-MAD, first guess at the structure, which DFT may not use (5 atoms): 15 s on 4 vCPUs (AMD EPYC).", "r²SCAN single point, 2 runs (5 atoms): 9 s (75 k-points) and 19 s (72 k-points, spin-polarised) on 4 vCPUs (Intel Xeon).", "r²SCAN relaxation, 2 runs (5 atoms): 50 s (72 k-points, 13 steps) and 80 s (400 k-points, 6 steps) on 4 vCPUs (Intel Xeon).", "r²SCAN single point with band energies, 2 runs (5 atoms, 72 k-points): 9 s (bands at 22 k-points) and 16 s (bands at 54 k-points) on 4 vCPUs (Intel Xeon).", "r²SCAN+SOC single point with band energies (5 atoms, 75 k-points, bands at 8 k-points): 36 s on 4 vCPUs (Intel Xeon).", "r²SCAN+SOC single point with band energies (5 atoms, 75 k-points, with a search for the band edges over many further k-points): 1.7 min on 16 vCPUs (Intel Xeon).", "Together these used 43 vCPU-minutes."]}}